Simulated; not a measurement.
{"formula": "Ba2Zn6In", "space_group": "P-3m1", "property": "relaxed structure and formation energy", "method": {"name": "r²SCAN", "program": "dft", "known_error": "On alloys and other crystals with few anions or none in our tests, it missed measured formation enthalpies by 0.05 eV per atom and volumes by 1.5% on average. Its competing phases and elements may have used any of our builds. Put on one zero, their energies agreed within 0.13 meV per atom in nine of ten, but about one magnetic run in fifty ended in another state."}, "notes": ["A learned potential took the relaxation's first steps, and DFT finished it. No distortion of lower symmetry was looked for, except any that an order of spins or orbitals brings, so the crystal may be unstable against one.", "The hull is built from a list of measured and predicted phases of these elements, in the same method. Most of those were relaxed by a learned potential and then loosely by DFT, which in a few left the potential's cell as it was.", "The states at the Fermi level are averaged over about 0.1 eV.", "The formation energy is relative to bcc Ba, hcp Zn and tetragonal In.", "Our list of phases has no other structure of this formula, so none was compared."], "structure": {"cell": {"a": 6.163, "c": 6.301}, "sites": [["Ba", "2d", "1/3", "2/3", 0.1535], ["Zn", "6i", 0.1808, 0.8192, 0.6392], ["In", "1a", 0, 0, 0]], "relaxed_in": "r²SCAN", "before_relaxation": {"source": "a guess, made by putting other elements into a known structure and scaling its cell", "space_group": "P-3m1", "cell": {"a": 6.208, "c": 6.308}, "sites": [["Ba", "2d", "1/3", "2/3", 0.1504], ["Zn", "6i", 0.1774, 0.8226, 0.6586], ["In", "1a", 0, 0, 0]]}}, "values": {"formation_energy_eV_per_atom": -0.207, "energy_above_hull_meV_per_atom": 122, "cohesive_energy_eV_per_atom": 1.91, "band_gap_eV": 0.0, "states_at_fermi_level_per_eV_per_atom": 0.46, "unenhanced_sommerfeld_coefficient_mJ_per_K2_per_mol_of_atoms": 1.09, "density_g_per_cm3": 6.26, "volume_Å3_per_atom": 23.03, "magnetic_order": "none", "dimensions_of_bonding": 3, "is_polar": false, "nearest_neighbours_Å": {"Zn–Zn": 2.61, "Zn–In": 2.98, "Ba–Zn": 3.35}, "neighbours": {"Ba": "12 Zn (6 at 3.35, 3 at 3.47 and 3 at 3.63 Å), 3 In at 3.69 Å and 3 Ba at 4.05 Å", "Zn": "4 Zn (2 at 2.61 and 2 at 2.82 Å), 1 In at 2.98 Å and 4 Ba (2 at 3.35, 1 at 3.47 and 1 at 3.63 Å) [2 more Zn at 3.34 Å]", "In": "6 Zn at 2.98 Å and 6 Ba at 3.69 Å [icosahedron]"}, "lowest_mixture_of_other_formulas": [{"formula": "BaZn5", "space_group": "Cmcm", "share_of_atoms": 0.8, "formation_energy_eV_per_atom": -0.26, "structure_is_from": "the Materials Project"}, {"formula": "BaIn", "space_group": "Cmcm", "share_of_atoms": 0.133, "formation_energy_eV_per_atom": -0.579, "structure_is_from": "the Materials Project"}, {"formula": "BaIn2", "space_group": "Imma", "share_of_atoms": 0.067, "formation_energy_eV_per_atom": -0.655, "structure_is_from": "the Materials Project"}], "energy_above_that_mixture_meV_per_atom": 122}, "notes_on_the_results": {"notes": ["No lower state came from starting with parallel spins."]}, "run_times": {"relaxation_and_ground_state": ["The learned potential PET-MAD, first guess at the structure, which DFT may not use (9 atoms): 10 s on 4 vCPUs (AMD EPYC).", "r²SCAN single point, 5 runs (9 atoms): from 5 s (180 k-points, light settings) to 13 s (180 k-points, spin-polarised, light settings) on 4 vCPUs (AMD EPYC), summing to 44 s.", "r²SCAN relaxation, 2 runs (9 atoms): 7 s (180 k-points, 5 steps) and 18 s (486 k-points, 4 steps) on 16 vCPUs (AMD EPYC).", "r²SCAN single point with band energies (9 atoms, 336 k-points, bands at 143 k-points): 6 s on 16 vCPUs (AMD EPYC).", "Together these used 12 vCPU-minutes."]}}